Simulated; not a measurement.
{"formula": "YSc5N6", "space_group": "C2/m", "property": "effective masses", "method": {"name": "r²SCAN without spin–orbit coupling or phonons, as the bare bands' conductivity masses, averaged over each edge's carriers at 300 K", "program": "The DFT code and BoltzTraP2 26.3.1"}, "notes": ["A carrier's mass is the harmonic mean over directions.", "The distance to the next band is the least at one k-point, among the states within 0.1 eV of the edge.", "Coordinates of k are in the reciprocal axes of the conventional cell."], "caution": "Some of these results are doubtful; see the notes after them.", "structure": {"cell": {"a": 5.6, "b": 9.701, "c": 5.595, "beta": 109.47}, "sites": [["Y", "2a", 0, 0, 0], ["Sc", "2d", 0, 0.5, 0.5], ["Sc", "4g", 0, 0.3337, 0], ["Sc", "4h", 0, 0.1689, 0.5], ["N", "4i", 0.2582, 0, 0.7446], ["N", "8j", 0.2435, 0.3284, 0.7453]], "relaxed_in": "r²SCAN", "starting_structure": "a calculated one from the Alexandria database"}, "values": {"electron_mass_mₑ": 0.25, "electron_masses_by_direction_mₑ": {"at 34° from the normal to the bc plane": 0.24, "along b": 0.24, "at 34° from c": 0.28}, "electron_density_of_states_mass_mₑ": 0.63, "effective_density_of_conduction_states_at_300_K_per_cm3": 1.3e+19, "conduction_bottom_at": "zone-boundary point k = (0, 1, 0)", "distance_to_the_next_conduction_band_eV": 1.62, "hole_mass_mₑ": 0.46, "hole_masses_by_direction_mₑ": {"at 34° from a": 0.43, "at 34° from the normal to the ab plane": 0.47, "along b": 0.48}, "hole_density_of_states_mass_mₑ": 0.93, "effective_density_of_valence_states_at_300_K_per_cm3": 2.2e+19, "valence_top_at": "Γ", "distance_to_the_next_valence_band_eV": 0.0}, "ground_state": {"method": "r²SCAN", "program": "dft", "energy_above_hull_meV_per_atom": 39, "magnetic_order": "none"}, "notes_on_the_results": {"notes": ["The gap of these bands, 0.38 eV, is well under HSE06's with spin–orbit coupling, 0.94, so a light band's mass is probably too light.", "The remaining notes are on the crystal's structure and ground state.", "In r²SCAN, a gap as narrow as this crystal's is often half the real one, or less."], "on_the_method": {"known_error": "These bands' gap is far from HSE06's, which our tests don't cover, and a light band's mass can then be off by a factor of two or more."}}, "run_times": {"this_property": ["r²SCAN single point with band energies, 5 runs (12 atoms, 180 k-points): from 8 s (bands at 125 k-points) to 17 s (bands at 320 k-points) on 16 vCPUs, summing to 61 s.", "BoltzTraP2, band interpolation and Boltzmann transport (12 atoms, 4 bands, 648 irreducible k-points): 9 s on 4 vCPUs (Intel Xeon).", "Together these used 17 vCPU-minutes."]}}